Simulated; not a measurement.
{"formula": "Li2CaHgCl6", "space_group": "R3", "property": "orbital make-up of the electronic states", "method": {"name": "r²SCAN, with Löwdin's projections of the states", "program": "our DFT code", "known_error": "In our tests on 61 crystals, our DFT code and VASP agreed within 0.05 eV on a centre and 1 point on a share nine times in ten, but another choice of orbitals often changes a share by 10 to 60% of itself, and typically moves a centre by 0.1 eV, or by 0.3 for an early metal's d and 0.7 for a metal's p."}, "notes": ["Our DFT code projects the states on free atoms' orbitals, made orthogonal by Löwdin's method, and our own script averages over energy, so counts and shares are approximate.", "A shell's centre is the mean energy of the middle 80% of its filled states, over all its element's atoms, and its marks are the means around their 10% and 90% points. Its count includes its share of the bonds, so a formally empty shell has one too.", "Energies are from the valence-band top, and states are counted down to −17 eV. A shell may have gaps between its marks, so its centre is a mean and needn't be a level. Weight in a distant band can pull a mark far out, and the centre too.", "The shares of the highest filled and the lowest empty state are means over any states that are degenerate with them. Those within 0.3 eV can differ, since a flatter band nearby can outweigh that state.", "The empty d shell of Ca is projected on for the shares, and not for the counts.", "The d shell of Ca is wide enough to take in part of the neighbours' states, so its weight in the filled states can be too high.", "These states are calculated without spin–orbit coupling, which would split Hg 5d.", "The remaining notes are on the crystal's structure and ground state.", "The gap of a halide in r²SCAN is typically 25 to 35% too narrow, by our tests."], "caution": "Some of these results are doubtful; see the notes after them.", "values": {"filled_shells": {"Hg 5d": {"electrons_per_atom": 10.0, "centre_eV": -4.92, "lower_mark_eV": -5.2, "upper_mark_eV": -3.1}, "Cl 3p": {"electrons_per_atom": 5.7, "centre_eV": -1.33, "lower_mark_eV": -2.9, "upper_mark_eV": -0.3}}, "shares_within_0.3_eV_of_the_valence_band_top_percent": {"Cl 3p": 89, "Hg 5d": 9, "Ca 3d": 1, "the rest": 1}, "shares_within_0.3_eV_of_the_conduction_band_bottom_percent": {"Cl 3p": 31, "Ca 3d": 4, "the rest": 65}, "shares_of_the_highest_filled_state_percent": {"Cl 3p": 89, "Hg 5d": 10, "Ca 3d": 1}, "shares_of_the_lowest_empty_state_percent": {"Cl 3p": 27, "the rest": 73}}, "structure": {"cell": {"a": 6.623, "c": 17.97}, "sites": [["Li", "3a", 0, 0, 0], ["Li", "3a", 0, 0, 0.4904], ["Ca", "3a", 0, 0, 0.6937], ["Hg", "3a", 0, 0, 0.199], ["Cl", "9b", 0.0091, 0.365, 0.2577], ["Cl", "9b", 0.0133, 0.6399, 0.7589]], "relaxed_in": "r²SCAN", "starting_structure": "a calculated one from the Alexandria database"}, "ground_state": {"method": "r²SCAN", "program": "our DFT code", "energy_above_hull_meV_per_atom": 33, "magnetic_order": "none"}, "notes_on_the_results": {"notes": ["The rest of the states lies in shells that aren't named, such as most elements' outer s, or in no orbital, as between the atoms. At the conduction-band bottom it is so large that the named shells are a poor description. Most metals' empty p shells aren't projected on, so their neighbours' counts and shares take in part of that weight."]}, "run_times": {"this_property": ["Our DFT code, r²SCAN single point with density of states, 2 runs (10 atoms, 5×5×5 k-mesh, 10×10×10 k-mesh for the density of states): 37 s each on 16 vCPUs (Intel Xeon).", "Of these, the runs added for the analysis of the shells (methods run: r²SCAN) used 9.9 vCPU-minutes.", "Of these, the runs added for the analysis of the band edges (methods run: r²SCAN) used 9.9 vCPU-minutes.", "A calculation may also rest on runs that weren't added for it."]}}